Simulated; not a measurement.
{"formula": "NiPt3", "space_group": "Pm-3m", "property": "magnetocrystalline anisotropy and orbital moments", "method": {"name": "r²SCAN with spin–orbit coupling, by second variation with a local stand-in for r²SCAN's exchange–correlation kernel in the spins' response", "program": "dft", "known_error": "We haven't tested its orbital moments against measurements."}, "notes": ["In the calculated order, spins are opposed in all of the Ni–Ni pairs at 3.85 Å and in none at 5.45 Å. The real crystal's pattern can be another.", "Orbital moments are means over a site's atoms, within atomic spheres, in second variation, and positive where parallel to the atom's spin.", "The finest k-mesh has 343 points, with 73 empty bands and a smearing of 0.1 eV.", "The remaining notes are on the crystal's structure and ground state.", "r²SCAN can give a metal moments that are too large, or that the real one lacks, and can choose the wrong order."], "values": {"anisotropy_constant_MJ_per_m3": null, "orbital_moments_μB": {"spins along a": {"Ni": -0.013}}}, "structure": {"cell": {"a": 3.851}, "sites": [["Ni", "1a", 0, 0, 0], ["Pt", "3c", 0, 0.5, 0.5]], "relaxed_in": "r²SCAN", "starting_structure": "a calculated one from the Materials Project"}, "ground_state": {"method": "r²SCAN", "program": "dft", "energy_above_hull_meV_per_atom": 13, "magnetic_order": "antiferromagnetic"}, "notes_on_the_results": {"notes": ["Spin–orbit coupling is added to the collinear state by second variation. In r²SCAN the spin moments within atomic spheres are Ni ±1.07 μB.", "The crystal and its order are cubic, so to second order in the coupling no direction is favoured. The fourth-order constant that is left isn't calculated. In a metal it is usually some hundredths of a MJ/m³, but can be much more where an atom has a large orbital moment.", "The remaining notes are on the crystal's structure and ground state.", "Another structure of this formula, one built by analogy with a form of CoPt₃, in space group R-3m, lies 10 meV per atom below the crystal."]}, "run_times": {"this_property": ["r²SCAN single point with force-theorem magnetic anisotropy (8 atoms, 7×7×7 k-mesh, spin-polarised): 22 s on 4 vCPUs (AMD EPYC)."]}}